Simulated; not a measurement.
{"formula": "AlTi4N3", "space_group": "P6_3/mmc", "property": "vacancy", "of": {"defect": "Al vacancy", "charge": 0}, "method": {"name": "r²SCAN supercell, relaxed in a fixed cell", "program": "dft", "known_error": "In 25 pure metals the vacancy's energy was 0.3 eV from the measured one on average and up to 1.1 eV off; no alloy or metallic compound was checked, and of magnetic compounds only two oxides, whose O vacancies were 0.3 and 0.9 eV too high."}, "notes": ["It is in a supercell of 144 atoms that repeats every 8.9 Å.", "In the compound the chemical potential of Al is at most its element's, and wherever it is lower, the vacancy costs less by as much."], "caution": "The crystal's structure or ground state is in some doubt; see the notes after the results.", "values": {"formation_energy_with_its_atom_put_in_its_element_eV": 3.41, "the_same_with_no_atom_moved_eV": 3.49, "element_as": "fcc Al (space group Fm-3m)", "change_of_net_moment_muB": 0.0}, "structure": {"cell": {"a": 2.98, "c": 23.405}, "sites": [["Al", "2c", "1/3", "2/3", 0.25], ["Ti", "4e", 0, 0, 0.1544], ["Ti", "4f", "1/3", "2/3", 0.0539], ["N", "2a", 0, 0, 0], ["N", "4f", "1/3", "2/3", 0.6052]], "relaxed_in": "r²SCAN", "starting_structure": "a measured one from the Crystallography Open Database"}, "ground_state": {"method": "r²SCAN", "program": "dft", "energy_above_hull_meV_per_atom": 0, "magnetic_order": "none"}, "notes_on_the_results": {"notes": ["Relaxing moves the nearest atoms: 6 Ti by 0.01 Å outwards on average; 6 Al by 0.04 Å inwards on average.", "A learned potential (PET-OMat) gave DFT its first guess, and found no other low minimum by pushing the atoms around this vacancy.", "The remaining notes are on the crystal's structure and ground state.", "The ground state's bands, in r²SCAN, touch or overlap only slightly, and that functional can close a real gap."]}, "run_times": {"this_property": ["Choice of a supercell: 1 s on 16 vCPUs (Intel Xeon).", "The learned potential PET-OMat, relaxations of a supercell with a vacancy (143 atoms, 1 defect position): 40 s on 16 vCPUs (Intel Xeon).", "r²SCAN relaxation in a fixed cell, 2 runs (18 k-points, 4 steps): 6.8 min (144 atoms) and 7.0 min (143 atoms) on 16 vCPUs (AMD EPYC).", "r²SCAN single point, 5 runs: from 5 s (16 atoms, 1,323 k-points) to 31 min (143 atoms, 18 k-points, spin-polarised) on 16 vCPUs, summing to 66 min.", "r²SCAN single point (16 atoms, 162 k-points): 13 s on 4 vCPUs (Intel Xeon).", "Together these used 21 vCPU-hours.", "Its runs, timed or not, include those on the perfect crystal, but not any shared ones behind its element's energy."]}}